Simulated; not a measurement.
{"formula": "C6H12O2", "space_group": "P-1", "property": "point defect", "of": {"defect": "C vacancy", "site": ["C", "2i", 0.2009, 0.7831, 0.9696]}, "method": {"name": "r²SCAN+rVV10 supercell at one k-point, searched from several starting structures in PBEsol, corrected for its size, and set against HSE06's band edges", "program": "VASP 6.6.1, with our DFT code for the band edges and the permittivity, and pydefect 0.10.1 for the correction"}, "notes": ["Only the nearest neighbours are listed, so longer bonds may be left out.", "The remaining notes are on the crystal's structure and ground state.", "In a crystal of molecules, the gap in r²SCAN+rVV10 was typically 35 to 45% narrower than by G₀W₀ in our tests."], "caution": "Some of these results are doubtful; see the notes after them.", "values": {"stable_charges": null, "transition_levels": null, "formation_energy_with_fermi_level_at_valence_band_top_eV": null, "formation_energy_with_fermi_level_in_mid_gap_eV": null}, "structure": {"cell": {"a": 4.697, "b": 7.407, "c": 9.674, "alpha": 100.47, "beta": 95.2, "gamma": 98.62}, "sites": [["C", "2i", 0.0385, 0.3184, 0.1473], ["C", "2i", 0.0726, 0.5388, 0.7459], ["C", "2i", 0.1604, 0.5754, 0.3672], ["C", "2i", 0.2009, 0.7831, 0.9696], ["C", "2i", 0.2587, 0.064, 0.6949], ["C", "2i", 0.4275, 0.1916, 0.617], ["H", "2i", 0.0715, 0.6615, 0.451], ["H", "2i", 0.1267, 0.8893, 0.0451], ["H", "2i", 0.0375, 0.0189, 0.6427], ["H", "2i", 0.1287, 0.2196, 0.2031], ["H", "2i", 0.1777, 0.4454, 0.8015], ["H", "2i", 0.2404, 0.61, 0.6933], ["H", "2i", 0.2183, 0.3886, 0.1014], ["H", "2i", 0.2626, 0.1288, 0.8057], ["H", "2i", 0.2816, 0.686, 0.0297], ["H", "2i", 0.2912, 0.487, 0.4146], ["H", "2i", 0.3842, 0.8516, 0.9255], ["H", "2i", 0.3632, 0.9411, 0.6905], ["O", "2i", 0.3467, 0.6984, 0.2997], ["O", "2i", 0.3732, 0.1954, 0.4923]], "relaxed_in": "r²SCAN+rVV10", "starting_structure": "a measured one from the Crystallography Open Database"}, "ground_state": {"method": "r²SCAN+rVV10", "program": "our DFT code", "energy_above_hull_meV_per_atom": 97, "magnetic_order": "none"}, "notes_on_the_results": {"notes": ["Charges from +2 to −2 were calculated, in a supercell of 120 atoms whose images lie 9.3 Å apart. There, at one mean-value k-point, away from Γ, VASP relaxed 15 defect structures with PBEsol, and then, with r²SCAN+rVV10, the best at each charge that the defect held. A relaxation stops, often at its first step in the second functional, once it is predicted to gain under 4 meV more in the first or 8 meV in the second, and that gain is counted. One that runs out of steps may have up to 50 meV left. The size correction (after Kumagai and Oba) uses a static permittivity of 2.5 to 2.9 by axis. Of two sites it is on the one that is lowest at a charge of 0, by 2.33 eV in PBEsol. Its other charges were started only there, and on another site its levels may differ. Of the six sites that C has, only three were calculated.", "The band edges are HSE06's, by our DFT code, 7.1 eV apart. Aligned by the mean electrostatic potential, HSE06's valence-band top lies 0.86 eV below r²SCAN+rVV10's, and its conduction-band bottom 0.53 eV above r²SCAN+rVV10's, whose gap is 5.73 eV with the supercell's settings. Unless it is said below, a deep level stays put while those edges move, so its depth changes by that edge's shift.", "The defect's levels aren't settled, since at a charge of +2 a run didn't finish or didn't settle, and at a charge of −2 the whole cell rearranged. Started from the same rearrangement, the perfect supercell gains nothing that matters in PBEsol, so the rearrangement is the defect's own, and reaches too far for this cell.", "The study goes on without counting those runs of the defect, so none of the numbers below is settled. That leaves no calculated state at a charge of +2 and −2, though one there may be stable. It may lie far lower, so any formation energy below may be far too high, and any charge beyond those that were calculated is a guess. The states that are counted give no level in the gap.", "At a charge of 0, one H atom nearby moves 1.4 Å, and then has 1 H at 0.74 Å, while 2 other H atoms move 0.8 to 1.2 Å, and 4 atoms have between them formed 1 H–H bond of 0.74 Å and 1 C–H bond of 1.10 Å.", "Formation energy, not settled: 0.66 eV with the Fermi level in mid-gap (0.66 eV at the valence-band top and 0.66 eV at the conduction-band bottom), with a chemical potential, counted from the element at 0 K, of 0.00 eV for C, in equilibrium with elemental C and solid CH₄ from the Materials Project. By these energies the crystal can't form from H₂ and O₂ at 1000 K and 1 bar (−0.71 eV for H and −1.10 eV for O), so, of the growths that its competing phases allow, the one that needs the least of those gases is taken, whether or not it is the best. These energies put the crystal 97 meV per atom above its competing phases of other formulas, so it is taken as level with them, which narrows the chemical potentials' range or fixes them.", "At a charge of +2 and −2 at least one starting structure didn't settle, or rearranged the whole cell, and is left out. It didn't settle on every site, so a lower one may have been missed.", "These further numbers aren't settled. A state at a charge of −2 isn't counted, since the whole cell rearranged. If it is counted, then by r²SCAN+rVV10's own states, at 0 and −2, (0/−2) lies 0.66 eV below the conduction-band bottom.", "The remaining notes are on the crystal's structure and ground state.", "Its volume ends 8% smaller than in the measured structure from which it began. The calculation leaves out thermal and zero-point expansion.", "Another structure of this formula, a measured one (COD 4502413) in space group P2_1/c, made of separate C₆H₁₂O₂ molecules whose atoms are bonded differently, lies 6 meV per atom below the crystal."], "on_the_method": {"known_error": "This sort of defect wasn't checked systematically, but donors' levels deeper than 0.1 eV were 0.4 eV from measured ones on average, and anion vacancies' 0.6 eV; formation energies were 0.5 eV off for Schottky and Frenkel pairs, nearly all in halides, and a like calculation of neutral oxygen vacancies was 0.8 eV off."}}, "run_times": {"this_property": ["Our DFT code, r²SCAN single point, 2 runs (40 atoms): 5 s (30 k-points) and 6 s (140 k-points) on 16 vCPUs (AMD EPYC).", "Our DFT code, r²SCAN single point with band energies, 3 runs (40 atoms): from 8 s (30 k-points, bands at 138 k-points) to 11 s (72 k-points, bands at 4 k-points) on 16 vCPUs, summing to 27 s.", "Our DFT code, HSE06 single point with band energies (40 atoms, 20 k-points, bands at 4 k-points): 3.4 min on 16 vCPUs (Intel Xeon).", "Our DFT code, r²SCAN DFPT Γ-point phonons, permittivity and Born charges with their ground state (40 atoms, 30 k-points, further k-points of its own for the field's response): 73 s on 16 vCPUs (Intel Xeon).", "pydefect, finite-size charge corrections, 12 runs: 2 s each on 4 vCPUs (Intel Xeon), summing to 24 s.", "Its runs, timed or not, include those on the perfect crystal, and any on an element, but not those behind its hull of competing phases."]}}